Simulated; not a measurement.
{"formula": "Li3PaBr8", "space_group": "R-3m", "property": "refractive index and optical absorption", "method": {"name": "r²SCAN+rVV10 by independent particles, moved to HSE06's gap, without excitons, local fields, phonons or spin–orbit coupling", "program": "dft", "known_error": "In our tests on 54 crystals with direct gaps over 1.2 eV, it missed the refractive index measured below the gap by 3% on average, while Abbe numbers were about a quarter too high, and absorption near the edge was often only half the measured."}, "notes": ["Local fields would lower the index and the absorption most for light polarised perpendicular to its layers. In our tests on four layered semiconductors, that index less the one within the layers was 0.2 to 0.6 too high, so a large birefringence may be half the real one, and a small one many times too small or of the wrong sign. If p, d or f levels of Pa form a band edge, spin–orbit coupling mixes them, which can brighten a weak or forbidden transition, though not one that parity forbids, and can shrink the spread between polarisations. r²SCAN+rVV10 misplaces the f levels of Pa, so the transitions from or to them are unreliable.", "The onsets share the error of HSE06's gap. In our three tests on gaps that end in an empty f level, HSE06 without spin–orbit coupling lay 0 to 1.1 eV above the measured optical gap.", "Coordinates of k are in the reciprocal axes of the conventional cell.", "The remaining notes are on the crystal's structure and ground state.", "Few compounds of Pa have been made, so a missing competing phase is likelier than usual.", "Where empty 5f levels set the gap, that in r²SCAN+rVV10 can be far narrower than a hybrid functional's, and we haven't tested it against measurement.", "With spin–orbit coupling a gap in r²SCAN+rVV10 is usually too narrow, so it needn't be nearer the real one than the gap without."], "caution": "Some of these results are doubtful; see the notes after them.", "structure": {"cell": {"a": 7.91, "c": 18.634}, "sites": [["Li", "9d", 0.5, 0, 0.5], ["Pa", "3b", 0, 0, 0.5], ["Br", "6c", 0, 0, 0.2323], ["Br", "18h", 0.1594, 0.8406, 0.5862]], "relaxed_in": "r²SCAN+rVV10", "starting_structure": "a calculated one from the Alexandria database"}, "values": {"refractive_index_at_long_wavelengths": 1.93, "electronic_permittivity": 3.72, "refractive_index_at_589_nm": 2.02, "refractive_index_at_589_nm_by_polarisation": {"across c": 2.03, "along c": 1.99}, "birefringence_at_long_wavelengths": 0.019, "birefringence_at_589_nm": 0.038, "abbe_number": null, "onset_of_direct_absorption_at_1_per_μm_eV": 2.64, "onset_above_band_gap_eV": 0.05, "onset_of_direct_absorption_at_10_per_μm_eV": 2.97, "direct_absorption_at_589_nm_per_μm": 0, "efficiency_of_an_ideal_solar_cell_0.5_μm_thick_by_direct_absorption_percent": 9.0}, "ground_state": {"method": "r²SCAN+rVV10", "program": "dft", "energy_above_hull_meV_per_atom": 50, "magnetic_order": "none"}, "notes_on_the_results": {"notes": ["Every transition is moved up by 1.17 eV, which makes the least direct gap 2.61 eV, as in HSE06. That is also its band gap, to within 0.02 eV.", "The transition across r²SCAN+rVV10's least direct gap, at a point near k = (0.14, 0.14, 0), is forbidden or nearly so: its Kane energy 2|p|²/m is under 0.01 eV. No transition at that point up to 3.0 eV higher has a mean Kane energy of 1 eV.", "Some polarisation reaches 1 per μm at 2.61 eV, and at 2.79 eV all of them do, a spread of 0.18 eV. By axis, it is first reached at 2.79 eV across c and 2.61 eV along c.", "Up to 10 eV, the mean ε₂, smoothed by 0.1 eV, has peaks of 1.2 at 3.0 eV, 1.8 at 4.4 eV, 3.3 at 6.9 eV and 5.1 at 9.3 eV.", "The mean index rises by 0.1168 from 656 to 486 nm, for an Abbe number of 8.7, which doesn't count, since the crystal absorbs at or near those wavelengths.", "Sunlight (AM1.5G) offers 5.1 mA/cm² above the band gap of 2.59 eV, of which a film 500 nm thick on a mirror, with no reflection at its front, absorbs 4.3. With only the radiative loss of a perfect absorber with that gap, a film's efficiency would be 9.0%.", "Spin–orbit coupling, which is left out, narrows the least direct gap by 0.24 eV, and may move the onsets by as much."]}, "run_times": {"this_property": ["HSE06 single point with band energies (12 atoms, 4×4×4 k-mesh, bands at 2 k-points): 1.8 min on 16 vCPUs (Intel Xeon).", "r²SCAN+rVV10 single point with independent-particle optics (12 atoms, 4×4×4 k-mesh, 111 bands, k·p interpolation between the k-points): 31 s on 4 vCPUs (Intel Xeon).", "r²SCAN+rVV10 single point with independent-particle optics (12 atoms, 4×4×4 k-mesh, 1 k-point for the optics, 31 empty bands): 28 s on 4 vCPUs (Intel Xeon).", "Together these used 32 vCPU-minutes."]}}